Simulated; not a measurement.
{"formula": "Cr2O(PO4)", "space_group": "C2/c", "property": "refractive index and optical absorption", "method": {"name": "r²SCAN+U by independent particles, moved to HSE06's gap, without excitons, local fields, phonons or spin–orbit coupling", "program": "dft", "known_error": "We have no test on magnets, and in our tests on 54 other crystals with direct gaps over 1.2 eV, it missed the refractive index measured below the gap by 3% on average."}, "notes": ["The onsets share the error of HSE06's gap. In our tests on 44 magnetic insulators of 3d metals, HSE06 missed the measured gap, mostly an edge of absorption, by 0.7 eV on average, and was usually too wide.", "Coordinates of k are in the reciprocal axes of the conventional cell.", "The remaining notes are on the crystal's structure and ground state.", "In our tests on oxides, the gap in r²SCAN with a U missed measured ones by 0.5 eV on average, and was about as often too wide as too narrow.", "r²SCAN+U can choose the wrong magnetic order, or give one to a crystal that really has none."], "caution": "Some of these results are doubtful; see the notes after them.", "values": {"refractive_index_at_long_wavelengths": 1.94, "electronic_permittivity": 3.76, "refractive_index_at_589_nm": 2.03, "refractive_index_at_589_nm_by_polarisation": {"at 25° from a": 1.92, "at 55° from c": 1.99, "along b": 2.17}, "birefringence_at_long_wavelengths": 0.134, "birefringence_at_589_nm": 0.244, "abbe_number": null, "onset_of_direct_absorption_at_1_per_μm_eV": 2.62, "onset_above_band_gap_eV": 0.04, "onset_of_direct_absorption_at_10_per_μm_eV": 2.71, "direct_absorption_at_589_nm_per_μm": 0, "efficiency_of_an_ideal_solar_cell_0.5_μm_thick_by_direct_absorption_percent": 9.8}, "structure": {"cell": {"a": 7.382, "b": 8.049, "c": 6.98, "beta": 120.32}, "sites": [["Cr", "4a", 0, 0, 0], ["Cr", "4c", 0.25, 0.25, 0], ["P", "4e", 0, 0.4021, 0.25], ["O", "4e", 0, 0.8639, 0.25], ["O", "8f", 0.0472, 0.2906, 0.1046], ["O", "8f", 0.1902, 0.4807, 0.8785]], "relaxed_in": "r²SCAN+U (U = 1 eV on Cr)", "starting_structure": "a calculated one from the Materials Project"}, "ground_state": {"method": "r²SCAN+U", "program": "dft", "energy_above_hull_meV_per_atom": 40, "magnetic_order": "antiferromagnetic"}, "notes_on_the_results": {"notes": ["Every transition is moved up by 1.47 eV, which makes the least direct gap 2.62 eV, as in HSE06. The band gap in HSE06 is 2.59 eV, and without phonons nothing is absorbed between the two.", "The transition across r²SCAN+U's least direct gap, at the zone-boundary point k = (0.5, 0.5, −0.5), is weak: its Kane energy 2|p|²/m is 0.06 eV, as a mean over polarisations. No transition at that point up to 3.0 eV higher has a mean Kane energy of 1 eV. But absorption is strong just above that gap, so the transition across the least direct gap doesn't describe the edge.", "Some polarisation reaches 1 per μm at 2.62 eV, and at 3.86 eV all of them do, a spread of 1.24 eV. The first polarisation lies along b and the last at 13° from c, 90° apart.", "Up to 10 eV, the mean ε₂, smoothed, has 5 peaks, of which the lowest in energy and the most prominent are 1.3 at 2.8 eV, 1.4 at 4.5 eV, 3.0 at 6.6 eV and 3.5 at 8.2 eV.", "The mean index rises by 0.1783 from 656 to 486 nm, for an Abbe number of 5.8, which doesn't count, since the crystal absorbs at or near those wavelengths.", "Sunlight (AM1.5G) offers 5.2 mA/cm² above the band gap of 2.59 eV, of which a film 500 nm thick on a mirror, with no reflection at its front, absorbs 4.7. With only the radiative loss of a perfect absorber with that gap, a film's efficiency would be 9.8%. That is as uncertain as the absorption near the edge.", "The shift exceeds the gap that it corrects, so the strength of the absorption near the edge is uncertain. Where that absorption is strong, the index is uncertain too, even at long wavelengths. In a magnet one shift for all transitions is crude, and those within an ion's own shell, which colour many such crystals, are missing."]}, "run_times": {"this_property": ["HSE06 single point with band energies (16 atoms, 45 k-points, bands at 9 k-points, spin-polarised): 38 s on 16 vCPUs (AMD EPYC).", "r²SCAN+U single point with independent-particle optics, 2 runs (16 atoms, 200 k-points, spin-polarised): 55 s (1 k-point for the optics, 41 empty bands) and 16 min (62 empty bands) on 16 vCPUs (AMD EPYC).", "Together these used 4.7 vCPU-hours."]}}